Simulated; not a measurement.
{"formula": "Ag2SO3", "space_group": "P2_1/c", "property": "point defect", "of": {"defect": "Ca on Ag's site", "site": ["Ag", "4e", 0.069, 0.0217, 0.2027]}, "method": {"name": "HSE06 supercell at one k-point, with the atoms held where r²SCAN left them after a search in PBEsol, and corrected for its size", "program": "VASP 6.6.1, with our DFT code for the band gap and the permittivities, and pydefect 0.10.1 for the correction"}, "notes": ["Charges from +1 to −1 were calculated, in a supercell of 96 atoms whose images lie 12.2 Å apart. There, at one mean-value k-point, away from Γ, VASP relaxed twelve defect structures with PBEsol, and then, with r²SCAN, the best at each charge that the defect held. A relaxation stops, often at its first step in the second functional, once it is predicted to gain under 4 meV more in the first or 8 meV in the second, and that gain is counted. One that runs out of steps may have up to 50 meV left. The size correction (after Kumagai and Oba) uses a static permittivity of 8.4 to 11.1 by axis. Of two sites it is on the one that is lowest at a charge of +1, by 0.16 eV in PBEsol. Its other charges were started only there, and on another site its levels may differ.", "This Ca has its usual valence at a charge of +1, so at −1 the last electrons may be trapped on the host's atoms beside it. Only the nearest neighbours are listed, so longer bonds may be left out.", "The remaining notes are on the crystal's structure and ground state.", "r²SCAN puts Cu's and Ag's filled d levels too high, so such a compound's gap is typically 0.8 to 1.5 eV too narrow, and can close."], "caution": "Some of these results are doubtful; see the notes after them.", "values": {"host_band_gap_eV": 3.51, "stable_charges": null, "transition_levels": [{"charges": "+1/-1", "above_valence_band_eV": null, "below_conduction_band_eV": null}]}, "structure": {"cell": {"a": 4.603, "b": 8.01, "c": 10.276, "beta": 111.88}, "sites": [["Ag", "4e", 0.069, 0.0217, 0.2027], ["Ag", "4e", 0.3652, 0.1129, 0.5641], ["S", "4e", 0.313, 0.7076, 0.6201], ["O", "4e", 0.1644, 0.6238, 0.1281], ["O", "4e", 0.3086, 0.6944, 0.4721], ["O", "4e", 0.3462, 0.2196, 0.784]], "relaxed_in": "r²SCAN", "starting_structure": "a measured one from the Crystallography Open Database"}, "ground_state": {"method": "r²SCAN", "program": "our DFT code", "energy_above_hull_meV_per_atom": 97, "magnetic_order": "none"}, "notes_on_the_results": {"notes": ["VASP then ran HSE06 on two of the defect's structures and on the perfect cell, with the atoms held. Those are the states that were stable in r²SCAN or might become so, and the hybrid hasn't tested any other charge. The valence-band top is the perfect cell's highest level, moved by r²SCAN's step from its k-point to the true top, and the gap of 3.5 eV is HSE06's by our DFT code.", "As the Fermi level rises through the gap, the defect's charge seems to go from +1 to −1. (+1/−1) isn't settled: at a charge of 0, the search for a trapped electron found only one that has at most a quarter of its orbital on any one atom, and whose depth this method can't give. Such a carrier can still be a small polaron that one atom shares with its neighbours. By r²SCAN or r²SCAN+rVV10, with the self-interaction taken out, most that we examined had over two thirds of their orbital on seven atoms. Whatever that state's energy, the charges +1 and −1 cross 2.75 eV above the valence-band top and 0.76 eV below the conduction-band bottom, so the donor level is at least that deep. The charge of −1 may not be stable at all, since the state at a charge of 0 may lie lower.", "Counting from the valence-band top, the study from r²SCAN's energies, in the same gap, has (+1/−1) unsettled at 2.63 eV.", "At a charge of +1, it has 4 O at 2.26 to 2.40 Å, where Ag had 4 O at 2.41 to 2.76 Å and 1 S at 2.46 Å (of which 1 S is now 2.90 Å away), and lies 0.4 Å off the site. At a charge of −1, it has 4 O at 2.27 to 2.33 Å, where Ag had 4 O at 2.41 to 2.76 Å and 1 S at 2.46 Å (of which 1 S is now 2.96 Å away), and lies 0.5 Å off the site.", "HSE06 often makes so wide a gap too narrow, by a few tenths of an eV or, in the widest, by over 2 eV, so levels may lie further from one edge or both than is given, and one just inside the true gap may be missed."], "on_the_method": {"known_error": "Twenty donors' levels were 0.13 eV from measured ones on average, but the eight deeper than 0.1 eV were 0.3 off and the worst 1.2."}}, "run_times": {"this_property": ["Our DFT code, r²SCAN single point (24 atoms, 36 k-points): 14 s on 4 vCPUs (AMD EPYC).", "Our DFT code, HSE06 single point with band energies (24 atoms, 45 k-points, bands at 3 k-points): 5.0 min on 16 vCPUs (AMD EPYC).", "Our DFT code, r²SCAN single point with band energies (24 atoms, 64 k-points, bands at 4 k-points): 10 s on 16 vCPUs (AMD EPYC).", "Our DFT code, r²SCAN DFPT Γ-point phonons, permittivity and Born charges with their ground state (24 atoms, 54 k-points, further k-points of its own for the field's response): 6 s on one H100 GPU.", "pydefect, finite-size charge corrections, 21 runs: 2 to 3 s each on 4 vCPUs, summing to 51 s.", "Its runs, timed or not, include those on the perfect crystal, and the semilocal search for the defect's structures."]}}